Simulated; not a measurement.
{"formula": "K5TaO5", "space_group": "C2/c", "property": "orbital make-up of the electronic states", "method": {"name": "r²SCAN, with Löwdin's projections of the states", "program": "our DFT code", "known_error": "In our tests on 61 crystals, our DFT code and VASP agreed within 0.05 eV on a centre and 1 point on a share nine times in ten, but another choice of orbitals often changes a share by 10 to 60% of itself, and typically moves a centre by 0.1 eV, or by 0.3 for an early metal's d and 0.7 for a metal's p."}, "notes": ["Our DFT code projects the states on free atoms' orbitals, made orthogonal by Löwdin's method, and our own script averages over energy, so counts and shares are approximate.", "A shell's centre is the mean energy of the middle 80% of its filled states, over all its element's atoms, and its marks are the means around their 10% and 90% points. Its count includes its share of the bonds, so a formally empty shell has one too.", "What a shell has below the lowest energy that is counted, as in the 2s bands of N, O and F, is left out, so its count can be short.", "Energies are from the valence-band top, and states are counted down to −12 eV, or −17 for K 3p. A shell may have gaps between its marks, so its centre is a mean and needn't be a level. Weight in a distant band can pull a mark far out, and the centre too.", "The shares of the highest filled and the lowest empty state are means over any states that are degenerate with them. Those within 0.3 eV can differ, since a flatter band nearby can outweigh that state.", "These states are calculated without spin–orbit coupling, which would split Ta 5d.", "The remaining notes are on the crystal's structure and ground state.", "In a wide-gap oxide of Ti, V, Nb, Ta, Mo or W, the gap in r²SCAN is typically 0 to 15% below the measured edge of absorption, by our tests."], "caution": "Some of these results are doubtful; see the notes after them.", "structure": {"cell": {"a": 6.88, "b": 11.465, "c": 10.866, "beta": 108.07}, "sites": [["K", "4e", 0, 0.0641, 0.25], ["K", "8f", 0.108, 0.138, 0.5433], ["K", "8f", 0.1274, 0.404, 0.0948], ["Ta", "4e", 0, 0.652, 0.25], ["O", "4e", 0, 0.8195, 0.25], ["O", "8f", 0.1539, 0.3508, 0.6205], ["O", "8f", 0.2179, 0.4327, 0.8714]], "relaxed_in": "r²SCAN", "starting_structure": "a calculated one from the Open Quantum Materials Database"}, "values": {"filled_shells": {"K 3p": {"electrons_per_atom": 6.0, "centre_eV": -12.72, "lower_mark_eV": -13.2, "upper_mark_eV": -12.2}, "Ta 5d": {"electrons_per_atom": 2.5, "centre_eV": -2.67, "lower_mark_eV": -2.9, "upper_mark_eV": -2.4}, "O 2p": {"electrons_per_atom": 5.1, "centre_eV": -1.38, "lower_mark_eV": -2.8, "upper_mark_eV": -0.1}}, "shares_within_0.3_eV_of_the_valence_band_top_percent": {"O 2p": 95, "the rest": 4}, "shares_within_0.3_eV_of_the_conduction_band_bottom_percent": {"O 2p": 3, "Ta 5d": 1, "the rest": 97}, "shares_of_the_highest_filled_state_percent": {"O 2p": 96, "the rest": 3}, "shares_of_the_lowest_empty_state_percent": {"O 2p": 1, "Ta 5d": 1, "the rest": 99}}, "ground_state": {"method": "r²SCAN", "program": "our DFT code", "energy_above_hull_meV_per_atom": 0, "magnetic_order": "none"}, "notes_on_the_results": {"notes": ["The highest energy at which K 3p holds most of the states is −12.04 eV, and the next band begins 9.05 eV above that.", "The rest of the states lies in shells that aren't named, such as most elements' outer s, or in no orbital, as between the atoms. At the conduction-band bottom it is so large that the named shells are a poor description. Most metals' empty p shells aren't projected on, so their neighbours' counts and shares take in part of that weight."]}, "run_times": {"this_property": ["Our DFT code, r²SCAN single point with density of states (22 atoms, 75 k-points, 600-point k-mesh for the density of states): 48 s on 16 vCPUs (AMD EPYC)."]}}